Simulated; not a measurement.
{"formula": "La2Rh2AuSi3", "space_group": "Amm2", "property": "electric field gradients and quadrupole couplings", "method": {"name": "r²SCAN", "program": "dft", "known_error": "These runs use's own PAW data, which differ from the ground state's."}, "notes": ["The gradients are for atoms at rest. Vzz is the tensor's principal value of largest size. A coupling is the size of eQVzz/h, for the isotope's tabulated quadrupole moment Q (Stone, IAEA, INDC(NDS)-0833, 2021). A site's number counts its element's sites in the structure's order.", "Spin–orbit coupling is left out, which can move the gradients at and beside Au. In our tests it moved some heavy elements' by next to nothing, and Bi's in Bi₂Se₃ by over half."], "values": {"sites": {"La1": {"Vzz_1e21_V_per_m2": -1.01, "asymmetry": 0.31, "isotope": "139La", "quadrupole_coupling_size_MHz": 5.02, "highest_NQR_line_MHz": 1.06}, "La2": {"Vzz_1e21_V_per_m2": 5.46, "asymmetry": 0.1, "isotope": "139La", "quadrupole_coupling_size_MHz": 27.2, "highest_NQR_line_MHz": 5.83}, "Rh1": {"Vzz_1e21_V_per_m2": -4.27, "asymmetry": 0.07}, "Rh2": {"Vzz_1e21_V_per_m2": -4.35, "asymmetry": 0.18}, "Au": {"Vzz_1e21_V_per_m2": 48.5, "asymmetry": 0.11, "Vzz_axis": "along b", "isotope": "197Au", "quadrupole_coupling_size_MHz": 642, "highest_NQR_line_MHz": 321}, "Si1": {"Vzz_1e21_V_per_m2": 0.48, "asymmetry": 0.34}, "Si2": {"Vzz_1e21_V_per_m2": 1.45, "asymmetry": 0.15}, "Si3": {"Vzz_1e21_V_per_m2": 2.61, "asymmetry": 0.72}}}, "structure": {"cell": {"a": 4.202, "b": 4.176, "c": 17.772}, "sites": [["La", "2a", 0, 0, 0], ["La", "2b", 0.5, 0, 0.2132], ["Rh", "2a", 0, 0, 0.3572], ["Rh", "2b", 0.5, 0, 0.8568], ["Au", "2a", 0, 0, 0.6431], ["Si", "2a", 0, 0, 0.7887], ["Si", "2b", 0.5, 0, 0.4272], ["Si", "2b", 0.5, 0, 0.5662]], "relaxed_in": "r²SCAN", "starting_structure": "a guess, made by putting other elements into another crystal's structure, and relaxing or resizing it with learned potentials"}, "ground_state": {"method": "r²SCAN", "program": "dft", "energy_above_hull_meV_per_atom": 2, "magnetic_order": "none"}, "notes_on_the_results": {"notes": ["By Löwdin's projections in the DFT code, Au's d orbitals hold 9.52 electrons, and dxy + dx²−y² − (dxz + dyz)/2 − dz² is −0.05, with z along the axis of Vzz. These counts move charge from anions to cations, so they compare only between sites with like neighbours, and to about 0.03 electron. A positive imbalance makes Vzz more positive, but uneven p orbitals, which aren't counted, often outweigh it.", "The gradient at Au is less sure than the known error says. Those of linear gold(I) were 11 to 38% too small, and those of square-planar gold(III) up to 1.9 mm/s off, most of all where the measured one is near zero.", "At La1, La2, Rh1, Rh2, Si1, Si2 and Si3, a coarser mesh of k-points may change the gradient by up to a quarter, or by 0.04 × 10²¹ V/m² where it is small."]}, "run_times": {"this_property": ["r²SCAN single point with electric field gradients (8 atoms, 2,500 k-points): 98 s on 4 vCPUs (Intel Xeon).", "r²SCAN single point with electric field gradients on a coarser k-mesh as a check (8 atoms, 1,200 k-points): 82 s on 4 vCPUs (Intel Xeon).", "r²SCAN single point (8 atoms, 540 k-points): 41 s on 4 vCPUs (AMD EPYC).", "Together these used 15 vCPU-minutes."]}}